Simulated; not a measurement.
{"material": "amorphous Si₆₀B₄₀ oxynitride with 48% N", "nominal_atomic_percent": {"B": 16.32, "N": 28.42, "O": 30.79, "Si": 24.47}, "how_its_cells_were_made": "The learned potential PET-MAD-S 1.6 cooled 6 melts of about 100 atoms (starting temperature 3800 to 4200 K) at 100 to 120 K/ps, with its pressure corrected to DFT's, to 45% of their starting temperature, and then to 300 K in a few ps. VASP, in r²SCAN+rVV10 without spin, then relaxed each glass's atoms and volume at 0 K. Springs kept the hot anions from pairing. So fast a quench leaves more disorder than a real glass has, and the composition may really crystallise or unmix.", "caution": "Some of these results are doubtful; see the notes after them.", "cells": 6, "density": {"method": "The volume that VASP's r²SCAN+rVV10 gave after the learned potential's quench.", "known_error": "It was 4% from the measured density (root mean square) in 45 oxide glasses and dense films.", "g_per_cm3": 2.43}, "thermal_conductivity": {"method": "Calculated by the harmonic theory of Allen and Feldman, in r²SCAN+rVV10 without spin, by our plane-wave PAW DFT code. That relaxed each cell's atoms again at its volume, to 0.003 eV/Å, and found its force constants by perturbation theory, at 500 eV and Γ. They were interpolated to 4×4×4 wavevectors, with the long-ranged forces of the Born charges. A mode's diffusivity sums its couplings to the others by the heat flux, and we gave that sum's delta function a Gaussian's standard deviation of 1.8 to 2 meV, which is four spacings of the lower half of the modes. The modes have Bose–Einstein statistics, and the structure is frozen at every temperature. Anharmonicity, the long free paths of sound waves, any electrons' heat and a film's interfaces are left out.", "known_error": "It usually reads low, and it failed its check on films. For about 55 bulk oxide glasses at room temperature, it gave a median 0.8 of the measured value, and 0.65 to 1.1 for eight in ten. About a quarter of those were measured as diffusivities, which we multiplied by our own heat capacities. For 19 oxide and nitride films the median was 0.8 too, but that range was 0.5 to 1.6, and it predicted the changes between one laboratory's films no better than assuming none. In–Zn and In–Ga–Zn oxides read 0.45 to 0.75, and no oxide of Hf or Zr could be checked. Other temperatures are nearly unchecked, and the cold values can be much lower still, as Si₃N₄'s was at 100 K.", "numerical_tests": "In tests on three to fourteen oxide cells each, other k-points, a higher cutoff or HSE06 moved the value at 300 K by under 2%. Twice the atoms moved Al₂O₃'s by 2%, and SiO₂'s by −1 ± 8%. VASP's force constants, with our own sum, agreed within 3% in two cells.", "cautions": ["Some of these results are doubtful; see the notes after them."], "at_300_k_w_per_m_k": 0.959, "its_standard_error_over_the_cells": 0.02, "by_cell_at_300_k_w_per_m_k": {"1": 0.993, "2": 1.02, "3": 0.859, "4": 0.961, "5": 0.94, "6": 0.987}, "thermal_diffusivity_at_300_k_mm2_per_s": 0.524, "by_temperature_w_per_m_k": {"100 K": 0.389, "150 K": 0.591, "200 K": 0.746, "250 K": 0.866, "300 K": 0.959, "400 K": 1.09, "500 K": 1.18, "600 K": 1.24}, "notes_on_the_results": {"cautions": ["In cell 2, halving or doubling the Gaussian changes the value at 100 K by 11%."]}}, "minimum_thermal_conductivity": {"method": "Cahill and Pohl's formula, for comparison, with the speeds of sound from Voigt's averages of VASP's r²SCAN+rVV10 elastic constants. For those a learned potential proposed how the ions follow a strain.", "known_error": "For about 75 oxides and nitrides, the value at 300 K was a median 1.0 times the measured one, and 0.7 to 1.6 for eight in ten. Such cells' Young's moduli average about a fifth under the measured ones, so the speeds are probably a tenth low.", "longitudinal_and_transverse_speeds_km_per_s": [7.77, 4.47], "at_300_k_w_per_m_k": 1.4, "at_high_temperature_w_per_m_k": 1.8}, "thermodynamics": {"method": "Our harmonic sums over the same r²SCAN+rVV10 modes of our DFT code, at constant volume.", "known_error": "They weren't checked against measurements. They leave out anharmonicity, expansion, the glass transition and the configurational entropy.", "heat_capacity_j_per_g_k": {"100 K": 0.216, "150 K": 0.372, "200 K": 0.515, "250 K": 0.643, "300 K": 0.754, "400 K": 0.929, "500 K": 1.05, "600 K": 1.14}, "vibrational_entropy_at_300_k_j_per_k_and_mole_of_atoms": 10.8, "zero_point_energy_mev_per_atom": 119.0}, "vibrations": {"method": "Our sums over the same harmonic r²SCAN+rVV10 modes and Allen–Feldman diffusivities of our DFT code, with the cells pooled. A participation ratio is 1 where all atoms share a mode's energy equally.", "known_error": "They weren't checked against measurements. In four cells of various glasses, VASP's wavenumbers agreed within about 5 cm⁻¹ (root mean square). So small a cell describes the lowest band poorly, and overstates a localised mode's participation ratio.", "columns": ["per cent of the modes", "their mean diffusivity in mm²/s", "per cent of the conductivity at 300 K", "their mean participation ratio at Γ", "per cent of the infrared intensity at Γ, by the Born charges of every cell"], "by_wavenumber_per_cm": {"0 to 100": [2.6, 1.172, 10.8, 0.36, 0.0], "100 to 200": [8.9, 0.75, 23.0, 0.42, 0.2], "200 to 300": [10.3, 0.632, 20.8, 0.45, 0.6], "300 to 400": [11.1, 0.546, 17.4, 0.46, 2.1], "400 to 500": [10.3, 0.428, 11.0, 0.44, 4.1], "500 to 600": [7.6, 0.339, 5.4, 0.39, 3.7], "600 to 700": [8.2, 0.314, 4.4, 0.34, 4.2], "700 to 800": [7.8, 0.293, 3.1, 0.35, 6.8], "800 to 900": [6.6, 0.199, 1.4, 0.26, 9.9], "900 to 1000": [6.3, 0.186, 1.0, 0.2, 15.8], "1000 to 1100": [6.5, 0.207, 0.8, 0.2, 15.4], "1100 to 1200": [4.8, 0.19, 0.4, 0.15, 10.0], "1200 to 1300": [3.5, 0.239, 0.3, 0.12, 12.0], "1300 to 1400": [3.1, 0.244, 0.2, 0.1, 7.5], "1400 to 1500": [1.9, 0.142, 0.0, 0.07, 4.3], "1700 to 1800": [0.1, 0.016, 0.0, 0.02, 0.3], "1800 to 1900": [0.2, 0.067, 0.0, 0.02, 1.3], "1900 to 2000": [0.3, 0.099, 0.0, 0.03, 1.7]}}, "dielectric_response": {"method": "Perturbation theory in r²SCAN+rVV10 by our DFT code, on a shifted 2×2×2 mesh, with the ions' part from the harmonic modes at Γ. One soft mode can dominate that part in a cell, so these are medians over every cell.", "known_error": "These weren't themselves checked against measurements. In 356 oxide cells both constants were a median 2% above those of a method in VASP, whose static constant erred by about 25% against measured oxides. That one was 1.6 to 1.8 times too high for five of nine films with much La or Zr, and only 0.4 to 0.6 of the four highest measured constants, those of Nb₂O₅, SrTa₂O₆, LaLuO₃ and a bismuth borate.", "electronic_dielectric_constant": 2.9, "static_dielectric_constant": 5.29, "mean_born_charges_e": {"B": 2.11, "N": -2.06, "O": -1.78, "Si": 3.24}}, "notes_on_the_results": {"caution": ["In these cells, as last relaxed in r²SCAN+rVV10 by our DFT code, boron has only two neighbours within 2 Å at 9 of 98 sites. The learned potential's fast quench often leaves such atoms, which a real glass needn't have. In r²SCAN+rVV10, cells with them typically have a harmonic mode at 1,800 to 2,100 cm⁻¹, which cells without them lack."]}, "run_times": ["r²SCAN+rVV10 relaxation, perturbation theory with a field and Allen–Feldman sums in our DFT code, 6 runs (98 to 103 atoms): 306 to 398 s each on 16 vCPUs (AMD EPYC, Intel Xeon)."]}